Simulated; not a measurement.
{"film": "hydrogenated amorphous silicon, with 10% H", "guest": "Ti", "charge": "0", "method": "Plane-wave PAW DFT in our DFT code, at Γ, in fixed periodic cells with one added atom of the guest. Many starts were proposed by a learned potential, and r²SCAN found every structure here, with a cutoff of 330 eV, coarse grids and a held total spin. Energies are single points at those structures, with a free spin and the program's search for lower electronic states, in r²SCAN, r²SCAN+rVV10 and PBEsol at 570 eV, and in HSE06 and DD-PBE0 at 510 eV. (The cutoffs are smooth, and the program's warnings quote their upper ends, 10% higher.) Another method may prefer another site, spin or path than r²SCAN's. DD-PBE0 is PBE0 with 1/ε∞ of exact exchange, here 0.09. A full shell with a wide gap was tested for a magnetic state only in r²SCAN. There is no spin–orbit coupling, and no thermal or zero-point term. A cell's highest filled and lowest empty Kohn–Sham levels are given where they lie at the guest, shifted for its images, which can put them outside the gap.", "cells": "The film is modelled by 6 periodic cells, with no surface, which were chosen from 20 for a low energy, a wide gap and few dangling bonds. First learned NEP potentials quenched them from the melt at a median rate of about 20 K/ps and a chosen density, with springs against gas molecules, and the learned PET-MAD-S 1.6 annealed those. r²SCAN, in an earlier build of our DFT code, then aged each by keeping whichever of over 100 local disturbances lowered it, and r²SCAN+rVV10 relaxed it to zero stress. This record uses 3 of them.", "check_against_measurements": "This has only loose comparisons, with trap-limited diffusion in amorphous silicon without hydrogen. r²SCAN's barriers of Cu⁺, Ag⁺ and Li⁺ are 9%, 27% and 41% under those, and neutral Au's is 29% over. In the method's main check, which it missed, singly charged ions' barriers in SiO₂ and As₂Se₃ were about a quarter too low.", "known_errors": "Cells' barriers scatter by a median 21% of their mean. A missed chain leaves a barrier too high, and a missed site too low. Searched twice as hard from another seed, 11 barriers under 2.8 eV moved by a mean of 7% (37% at worst). Higher ones are usually too high: 11 moved by a mean of 12% (39% at worst), mostly downwards. The RPA, at r²SCAN's structures, differed from 113 full shells' barriers by a mean of 4%, and VASP's r²SCAN from 14 barriers by 1%. In cells four times as large, 9 barriers at charge +1 moved by a mean of 1.4%, and 3 other saddles weren't found again. Real films have rarer and deeper traps, and other defects, than a few small cells do.", "film_alone": {"atoms_in_a_cell": {"H": 12, "Si": 108}, "density_g_per_cm3": 2.16, "r²SCAN_permittivity_at_Γ_as_a_median_of_three_cells": {"static": 11.52, "optical": 11.04}, "gap_at_Γ_eV": {"r²SCAN": 1.27, "r²SCAN+rVV10": 1.26, "PBEsol": 1.04, "HSE06": 1.65, "DD-PBE0": 1.51}}, "definitions": "A cell's barrier is the highest top on the lowest chain of hops found that takes the guest from its lowest site to a site at least 10 Å away, and counts from the lowest site. The search, in r²SCAN, pulled the guest from the low sites in many directions, ran elastic bands between some of them, converged the saddles that mattered, and relaxed to both sides of each. The other methods were run only at the first site and r²SCAN's one or two highest tops, so they can miss their own highest. It's that atom's own barrier, with no field and no other defect. The charge is the whole cell's, and the barrier has no correction for its images. The film's strain energy is that of its atoms as they stand, with the guest taken away, over the untouched film. Its lasting change compares the last site with the first, each emptied and relaxed. Two of the film's atoms count as bonded up to 0.33 Å over their covalent radii's sum, unless both are Si, Ge, B or P and they share two or more N, O or C neighbours. A bond is listed as broken or made only if their distance also changes by over 0.5 Å, and a metal's contacts with metals, Si or Ge aren't listed.", "this_charge's_mean_energy_over_the_stablest_at_mid-gap_eV": {"r²SCAN": 0.0, "HSE06": 0.0}, "mean_barrier_eV": {"r²SCAN": 1.94, "r²SCAN+rVV10": 1.94, "PBEsol": 1.66, "HSE06": 1.89, "DD-PBE0": 1.83}, "methods_spread_percent_of_r²SCAN's": 14, "methods_agree_on_the_cells'_order": true, "rates": {"about": "log₁₀ of the rate a second of such a move, from each method's mean barrier, with an assumed prefactor of 10¹³ a second, no field, and the film and the charge unchanged. An error of 0.2 eV is 1.5 powers of ten at 400 °C.", "100 °C": {"r²SCAN": -13.2, "r²SCAN+rVV10": -13.2, "PBEsol": -9.4, "HSE06": -12.5, "DD-PBE0": -11.7, "r²SCAN's_slowest_and_fastest_cells": [-21.7, -7.3]}, "400 °C": {"r²SCAN": -1.5, "r²SCAN+rVV10": -1.5, "PBEsol": 0.6, "HSE06": -1.2, "DD-PBE0": -0.7, "r²SCAN's_slowest_and_fastest_cells": [-6.2, 1.8]}}, "by_cell": {"cell 1": {"search": "4 paths that a learned potential proposed, 100 pulls and 12 bands met 94 sites and 2 converged saddles, in 9,697 force calls, of which the last 4,423 gained little or nothing.", "barrier_eV": {"r²SCAN": 2.57, "r²SCAN+rVV10": 2.56, "PBEsol": 2.08, "HSE06": 2.51, "DD-PBE0": 2.4}, "r²SCAN": {"lowest_site": {"film's_bonds_changed": {"broken": {"Si–Si": 1}}, "neighbours_Å": "Si 2.46, Si 2.58, Si 2.59, Si 2.69, Si 2.69, Si 2.83, Si 2.85, Si 2.93, Si 3.10", "cell's_moment_μB": 2.0, "guest's_Hirshfeld_moment_μB": 0.81, "highest_filled_level": {"over_the_film's_valence_edge_eV": 0.36, "share_on_the_guest": 0.22}, "film's_strain_energy_eV": 1.54, "atoms_within_3.6_Å_of_the_guest_xyz": "Si 1.99 -1.25 -0.72; Si -2.32 -1.04 0.44; Si 0.81 2.19 -1.12; Si -0.28 -1.34 2.31; Si 0.09 1.14 2.44; Si -0.73 0.34 -2.72; Si -1.61 -1.61 -1.72; Si -0.34 2.79 0.82; Si 0.27 -2.89 -1.08"}, "highest_top": {"distance_from_the_lowest_site_Å": 8.7, "film's_bonds_changed_since_then": {"made": {"Si–Si": 1}}, "neighbours_Å": "Si 2.35, Si 2.38, Si 2.50, Si 2.56, Si 2.63, Si 2.76, Si 2.95, Si 3.07", "cell's_moment_μB": 2.0, "guest's_Hirshfeld_moment_μB": 1.0, "highest_filled_level": {"over_the_film's_valence_edge_eV": 0.85, "share_on_the_guest": 0.29}, "film's_strain_energy_eV": 1.17, "atoms_within_3.6_Å_of_the_guest_xyz": "Si -1.54 1.49 0.95; Si -1.02 -0.78 2.01; Si 1.72 0.08 -1.82; Si 0.93 -2.20 -0.93; Si -1.34 -2.26 -0.03; Si 0.61 2.52 0.94; Si 2.51 1.54 -0.13; Si -2.31 1.30 -1.54; Si 1.02 -1.92 2.62"}, "hops": [{"top_eV": 1.36, "top_is": "the highest point of a pull or a band, as no saddle converged", "neighbours_at_the_top_Å": "Si 2.30, Si 2.52, Si 2.60, Si 2.75, Si 2.77, Si 2.86, Si 2.87", "next_site_eV": 0.35, "neighbours_there_Å": "Si 2.54, Si 2.63, Si 2.67, Si 2.67, Si 2.70, Si 2.75", "guest_moves_Å": 1.9, "film's_largest_move_Å": 1.4}, {"top_eV": 1.65, "top_is": "the highest point of a pull or a band, as no saddle converged", "neighbours_at_the_top_Å": "Si 2.45, Si 2.65, Si 2.68, Si 2.72, Si 2.75, Si 2.90", "next_site_eV": 0.58, "neighbours_there_Å": "Si 2.47, Si 2.56, Si 2.56, Si 2.66, Si 2.70, Si 2.76", "guest_moves_Å": 3.2, "film's_largest_move_Å": 1.9, "lesser_sites_passed": 3}, {"top_eV": 2.11, "top_is": "the highest point of a pull or a band, as no saddle converged", "neighbours_at_the_top_Å": "Si 2.28, Si 2.51, Si 2.52, Si 2.60, Si 2.72, Si 2.82, Si 2.84", "next_site_eV": 1.34, "neighbours_there_Å": "Si 2.37, Si 2.54, Si 2.55, Si 2.62, Si 2.70, Si 2.77, Si 2.84, Si 2.87, Si 3.09, Si 3.11", "guest_moves_Å": 2.6, "film's_largest_move_Å": 1.2}, {"top_eV": 2.3, "top_is": "the highest point of a pull or a band, as no saddle converged", "neighbours_at_the_top_Å": "Si 2.47, Si 2.50, Si 2.50, Si 2.51, Si 2.86, Si 3.07, Si 3.28", "next_site_eV": 1.71, "neighbours_there_Å": "Si 2.46, Si 2.64, Si 2.66, Si 2.70, Si 2.73, Si 2.74, Si 2.79, Si 3.00", "guest_moves_Å": 2.6, "film's_largest_move_Å": 1.4, "lesser_sites_passed": 2}, {"top_eV": 2.57, "neighbours_at_the_top_Å": "Si 2.35, Si 2.38, Si 2.50, Si 2.56, Si 2.63, Si 2.76, Si 2.95, Si 3.07", "next_site_eV": 1.67, "neighbours_there_Å": "Si 2.58, Si 2.58, Si 2.59, Si 2.60, Si 2.65, Si 2.69, Si 2.76, Si 2.94, Si 3.12", "guest_moves_Å": 3.0, "film's_largest_move_Å": 0.9, "lesser_sites_passed": 1}, {"top_eV": 2.05, "top_is": "the highest point of a pull or a band, as no saddle converged", "neighbours_at_the_top_Å": "Si 2.48, Si 2.58, Si 2.68, Si 2.72, Si 2.75, Si 3.00, Si 3.08", "next_site_eV": 1.67, "neighbours_there_Å": "Si 2.51, Si 2.56, Si 2.57, Si 2.68, Si 2.69, Si 2.71, Si 2.71", "guest_moves_Å": 1.6, "film's_largest_move_Å": 0.4}], "film's_bonds_changed_at_the_end": {"broken": {"Si–Si": 1}, "made": {"Si–Si": 1}}, "lasting_change_in_the_film_eV": 0.0}}, "cell 2": {"search": "217 pulls and 21 bands met 138 sites and 4 converged saddles, in 16,517 force calls, of which the last 4,576 gained little or nothing.", "barrier_eV": {"r²SCAN": 1.75, "r²SCAN+rVV10": 1.74, "PBEsol": 1.62, "HSE06": 1.67, "DD-PBE0": 1.68}, "r²SCAN": {"lowest_site": {"film's_bonds_changed": {"broken": {"Si–Si": 3}, "made": {"Si–Si": 1}}, "neighbours_Å": "Si 2.30, Si 2.47, Si 2.53, Si 2.63, Si 2.76, Si 2.77, Si 2.82, Si 2.86, Si 3.23", "cell's_moment_μB": 0, "film's_strain_energy_eV": 2.28, "atoms_within_3.6_Å_of_the_guest_xyz": "Si -0.55 1.91 1.16; Si 0.15 -1.92 1.53; Si 2.06 0.27 1.45; Si 2.20 1.21 -0.78; Si -2.08 -0.50 1.73; Si -0.66 0.63 -2.61; Si 1.49 -0.43 -2.35; Si -1.21 2.36 -1.09; Si -3.15 -0.53 -0.49; Si -2.21 -1.06 -2.63"}, "highest_top": {"distance_from_the_lowest_site_Å": 6.8, "film's_bonds_changed_since_then": {"broken": {"Si–Si": 2}, "made": {"Si–Si": 3}}, "neighbours_Å": "Si 2.44, Si 2.45, Si 2.57, Si 2.60, Si 2.65, Si 3.00, Si 3.02, Si 3.07", "cell's_moment_μB": 0.0, "guest's_Hirshfeld_moment_μB": 0.05, "highest_filled_level": {"over_the_film's_valence_edge_eV": 0.56, "share_on_the_guest": 0.33}, "lowest_empty_level": {"over_the_film's_valence_edge_eV": 1.12, "share_on_the_guest": 0.28}, "film's_strain_energy_eV": 3.17, "atoms_within_3.6_Å_of_the_guest_xyz": "Si -0.57 2.27 -0.69; Si 2.22 -0.66 -0.81; Si -2.27 1.13 0.42; Si 0.97 -2.37 0.45; Si 0.45 -0.35 -2.59; Si -1.84 -0.22 2.37; Si 2.59 1.55 0.03; Si 0.82 2.71 1.18; Si -0.47 -2.24 2.31; Si -3.48 -0.76 -0.44"}, "hops": [{"top_eV": 1.35, "top_is": "the highest point of a pull or a band, as no saddle converged", "neighbours_at_the_top_Å": "Si 2.30, Si 2.44, Si 2.60, Si 2.65, Si 2.69, Si 2.96, Si 3.13", "next_site_eV": 0.62, "neighbours_there_Å": "Si 2.34, Si 2.35, Si 2.58, Si 2.60, Si 2.69", "guest_moves_Å": 1.4, "film's_largest_move_Å": 1.2}, {"top_eV": 1.62, "top_is": "the highest point of a pull or a band, as no saddle converged", "neighbours_at_the_top_Å": "Si 2.37, Si 2.43, Si 2.56, Si 2.77, Si 2.82, Si 2.91, Si 2.96, Si 3.01", "next_site_eV": 0.54, "neighbours_there_Å": "Si 2.57, Si 2.59, Si 2.61, Si 2.77, Si 2.82, Si 2.84, Si 2.85, Si 2.89, Si 3.09, Si 3.11", "guest_moves_Å": 3.5, "film's_largest_move_Å": 1.1, "lesser_sites_passed": 1}, {"top_eV": 1.29, "top_is": "the highest point of a pull or a band, as no saddle converged", "neighbours_at_the_top_Å": "Si 2.55, Si 2.60, Si 2.60, Si 2.71, Si 2.81, Si 2.86, Si 2.94", "next_site_eV": 0.53, "neighbours_there_Å": "Si 2.55, Si 2.61, Si 2.61, Si 2.64, Si 2.66, Si 2.73, Si 2.79, Si 3.19", "guest_moves_Å": 4.2, "film's_largest_move_Å": 0.4, "lesser_sites_passed": 1}, {"top_eV": 1.44, "top_is": "the highest point of a pull or a band, as no saddle converged", "neighbours_at_the_top_Å": "Si 2.46, Si 2.46, Si 2.50, Si 2.50, Si 2.65, Si 3.00", "next_site_eV": 0.71, "neighbours_there_Å": "Si 2.44, Si 2.56, Si 2.57, Si 2.61, Si 2.65, Si 2.74, Si 2.80, Si 2.87", "guest_moves_Å": 4.2, "film's_largest_move_Å": 0.4, "lesser_sites_passed": 2}, {"top_eV": 1.61, "top_is": "the highest point of a pull or a band, as no saddle converged", "neighbours_at_the_top_Å": "Si 2.37, Si 2.52, Si 2.62, Si 2.88, Si 3.09, Si 3.10, Si 3.30, Si 3.30", "next_site_eV": 0.78, "neighbours_there_Å": "Si 2.28, Si 2.45, Si 2.54, Si 2.63, Si 2.77, Si 2.81, Si 2.83", "guest_moves_Å": 2.0, "film's_largest_move_Å": 1.0}, {"top_eV": 1.75, "top_is": "the highest point of a pull or a band, as no saddle converged", "neighbours_at_the_top_Å": "Si 2.44, Si 2.45, Si 2.57, Si 2.60, Si 2.65, Si 3.00, Si 3.02, Si 3.07", "next_site_eV": 1.0, "neighbours_there_Å": "Si 2.52, Si 2.60, Si 2.64, Si 2.69, Si 2.71, Si 2.79, Si 2.86, Si 2.87, Si 3.07, Si 3.07", "guest_moves_Å": 5.2, "film's_largest_move_Å": 1.2, "lesser_sites_passed": 8}], "film's_bonds_changed_at_the_end": {"broken": {"Si–Si": 2}, "made": {"Si–Si": 3}}, "lasting_change_in_the_film_eV": 0.0}}, "cell 3": {"search": "6 paths that a learned potential proposed, 425 pulls (66 of them drawing together atoms of the film that had lost a bond) and 26 bands met 231 sites and 6 converged saddles, in 28,531 force calls, of which the last 5,036 gained little or nothing. It had gone on from a lower site that was found after it first ended.", "barrier_eV": {"PBEsol": 1.29, "HSE06": 1.48, "DD-PBE0": 1.42}, "r²SCAN": {"lowest_site": {"film's_bonds_changed": {"broken": {"Si–H": 1, "Si–Si": 6}, "made": {"Si–H": 1, "Si–Si": 5}}, "neighbours_Å": "H 1.90, Si 2.45, Si 2.49, Si 2.56, Si 2.79, Si 2.95, Si 2.96", "cell's_moment_μB": 2.0, "guest's_Hirshfeld_moment_μB": 1.32, "highest_filled_level": {"over_the_film's_valence_edge_eV": 0.5, "share_on_the_guest": 0.43}, "film's_strain_energy_eV": -0.43, "atoms_within_3.6_Å_of_the_guest_xyz": "H -1.85 -0.42 0.05; Si 1.05 -2.00 -0.93; Si 2.24 -0.71 0.82; Si 0.08 1.82 1.79; Si 0.53 2.69 -0.50; Si -0.48 -0.41 2.88; Si 1.09 -0.34 -2.73; Si -2.76 0.05 -1.15; Si 0.47 2.01 -2.81"}, "highest_top": {"distance_from_the_lowest_site_Å": 7.3, "film's_bonds_changed_since_then": {"broken": {"Si–Si": 3}, "made": {"Si–Si": 3}}, "neighbours_Å": "H 1.90, Si 2.53, Si 2.63, Si 2.65, Si 2.70, Si 2.74, Si 2.76, Si 2.85, Si 2.90", "cell's_moment_μB": 2.0, "guest's_Hirshfeld_moment_μB": 1.05, "film's_strain_energy_eV": 0.68, "atoms_within_3.6_Å_of_the_guest_xyz": "H 1.55 0.56 0.93; Si 1.08 0.37 -2.26; Si 1.54 2.06 0.47; Si -2.02 1.30 -1.06; Si 1.60 -1.79 -1.11; Si -0.40 -1.61 2.13; Si -1.62 -2.20 0.17; Si -1.86 -0.87 -1.85; Si 1.72 -1.90 1.24; Si -0.26 2.76 -0.83; Si -1.65 0.27 2.95"}, "hops": [{"top_eV": 1.06, "top_is": "the highest point of a pull or a band, as no saddle converged", "neighbours_at_the_top_Å": "Si 2.37, Si 2.44, Si 2.53, Si 2.54, Si 2.66, Si 2.83", "next_site_eV": 0.14, "neighbours_there_Å": "Si 2.53, Si 2.54, Si 2.60, Si 2.60, Si 2.65, Si 2.75, Si 2.76, Si 2.97", "guest_moves_Å": 3.3, "film's_largest_move_Å": 0.7, "lesser_sites_passed": 1}, {"top_eV": 1.33, "top_is": "the highest point of a pull or a band, as no saddle converged", "neighbours_at_the_top_Å": "Si 2.49, Si 2.55, Si 2.62, Si 2.66, Si 2.69, Si 2.72, Si 2.99", "next_site_eV": 0.74, "neighbours_there_Å": "Si 2.59, Si 2.60, Si 2.64, Si 2.70, Si 2.75, Si 2.86, Si 3.26", "guest_moves_Å": 3.7, "film's_largest_move_Å": 1.6, "lesser_sites_passed": 3}, {"top_eV": 1.27, "top_is": "the highest point of a pull or a band, as no saddle converged", "neighbours_at_the_top_Å": "Si 2.54, Si 2.54, Si 2.61, Si 2.66, Si 2.70, Si 2.70, Si 3.16", "next_site_eV": 0.71, "neighbours_there_Å": "H 2.21, Si 2.47, Si 2.54, Si 2.68, Si 2.68, Si 2.75, Si 2.84, Si 3.11, Si 3.23", "guest_moves_Å": 2.3, "film's_largest_move_Å": 1.1}, {"top_eV": 1.17, "top_is": "the highest point of a pull or a band, as no saddle converged", "neighbours_at_the_top_Å": "H 1.93, Si 2.56, Si 2.65, Si 2.77, Si 2.78, Si 2.84, Si 2.85, Si 3.05, Si 3.24", "next_site_eV": 0.59, "neighbours_there_Å": "H 1.89, Si 2.58, Si 2.68, Si 2.68, Si 2.71, Si 2.71, Si 2.73, Si 2.78, Si 2.93", "guest_moves_Å": 1.9, "film's_largest_move_Å": 0.6}, {"neighbours_at_the_top_Å": "H 1.90, Si 2.53, Si 2.63, Si 2.65, Si 2.70, Si 2.74, Si 2.76, Si 2.85, Si 2.90", "next_site_eV": 0.2, "neighbours_there_Å": "H 1.97, Si 2.64, Si 2.66, Si 2.69, Si 2.71, Si 2.73, Si 2.73, Si 2.74, Si 2.75", "guest_moves_Å": 0.1, "film's_largest_move_Å": 1.2, "lesser_sites_passed": 4}, {"top_eV": 1.48, "top_is": "the highest point of a pull or a band, as no saddle converged", "neighbours_at_the_top_Å": "H 1.96, Si 2.63, Si 2.68, Si 2.70, Si 2.92, Si 2.92", "next_site_eV": 0.85, "neighbours_there_Å": "H 1.99, H 2.17, Si 2.36, Si 2.58, Si 2.85, Si 3.14", "guest_moves_Å": 4.5, "film's_largest_move_Å": 0.5, "lesser_sites_passed": 2}], "film's_bonds_changed_at_the_end": {"broken": {"Si–Si": 3}, "made": {"Si–Si": 3}}, "lasting_change_in_the_film_eV": 0.57}}}, "doubts": ["Some of these results are doubtful; see the notes after them."], "notes_on_the_results": {"doubts": ["At the highest top in cell 1, the state in PBEsol and DD-PBE0 has a moment of about 0 μB, but the structure was found with 2.", "At the highest top in cell 2, the state in HSE06 has a moment of about 2 μB, but the structure was found with 0.", "The highest top in cell 2 is the highest point of a pull or a band, as no saddle converged, so it's rough, and more often too high than too low.", "At the highest top in cell 3, in PBEsol, much of the spin lies in the film, away from the guest.", "At the highest top in cell 3, the program questions the state or energy in HSE06 and DD-PBE0 (gap_may_close).", "In cell 3 the guest leaves the film damaged, so a lower way probably exists, which may be a collective one.", "In the single step over the highest top in cell 3, one of the film's atoms moves 0.8 Å, and the guest only 0.0 Å. That may be what frees the guest, or a lower chain may avoid it."]}, "run_times": ["further relaxations at one charge, in r²SCAN at the searches' cutoff, in our DFT code, 3 runs (121 atoms): 213 to 388 s each on one H100.", "a stretch of the search for hops, in r²SCAN at the searches' cutoff, in our DFT code, 8 runs (121 atoms): 530 to 3,116 s each on one H100.", "searches for saddles and their ends with a learned potential, and not DFT, 4 runs (121 atoms): 284 to 362 s each on one shared H100.", "saddles from proposed paths, in r²SCAN at the searches' cutoff, in our DFT code, 2 runs (121 atoms): 650 to 778 s each on one H100.", "bands that could complete a lower chain, in r²SCAN at the searches' cutoff, in our DFT code, 5 runs (121 atoms): 51 to 151 s each on one H100.", "single points in r²SCAN, with the search for lower states, in our DFT code, 12 runs (120 to 121 atoms): 53 to 2,093 s each on 8 vCPUs (AMD EPYC 9755).", "single points in r²SCAN, then r²SCAN+rVV10, then PBEsol, with the search for lower states, in our DFT code, 8 runs (121 atoms): 364 to 1,021 s each on 8 vCPUs (AMD EPYC 9755).", "single points in HSE06, then DD-PBE0, with the search for lower states, in our DFT code, 8 runs (121 atoms): 35 to 55 s each on one H100.", "relaxations of the film with the guest taken out, in r²SCAN at the searches' cutoff, in our DFT code, 4 runs (120 atoms): 853 to 1,878 s each on 4 vCPUs (AMD EPYC 9755)."]}